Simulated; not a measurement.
{"formula": "LaTi4(PO4)6", "space_group": "P1", "property": "surface energy and band edges", "of": {"face": "(0 1 0)", "terminations": ["O, with O at 0.13 Å and TiO at 0.31 Å beneath it as cut", "O, with P at 0.19 Å beneath it as cut"]}, "method": {"name": "r²SCAN+U (U = 1.4 eV on Ti) on a slab", "program": "dft"}, "notes": ["The cut parts a slightly buckled plane of atoms, and a face that ends in the whole plane can have very different values.", "The slab's two sides differ, so its energy and stress are their means, and any pair of numbers is in the order of the terminations.", "In the slab, the orbitals that have a U started from the crystal's own filling. The free atoms were slightly shaken. The outer ions' other fillings weren't searched, and one may lie lower.", "The slab is bare and stoichiometric. A learned potential (PET-OMat) chose its cut and starting positions, from which r²SCAN+U relaxed it, with its middle held.", "The remaining notes are on the crystal's structure and ground state.", "r²SCAN+U can choose the wrong magnetic order, or give one to a crystal that really has none.", "A U can give moments to a compound with one d electron that really has none, as it does the metal SrVO₃, and VO₂, whose ions really pair."], "caution": "Some of these results are doubtful; see the notes after them.", "values": {"mean_surface_energy_J_per_m2": null, "ionisation_energy_eV": null, "electron_affinity_eV": null}, "structure": {"cell": {"a": 8.301, "b": 8.319, "c": 8.945, "alpha": 90.08, "beta": 117.55, "gamma": 119.94}, "sites": [["La", "1a", -0.0159, -0.0091, -0.0067], ["Ti", "1a", 0.2605, 0.644, 0.9396], ["Ti", "1a", 0.2663, 0.144, 0.45], ["Ti", "1a", 0.6655, 0.841, 0.5528], ["Ti", "1a", 0.676, 0.352, 0.0649], ["P", "1a", 0.179, 0.4551, 0.2472], ["P", "1a", 0.1866, 0.2508, 0.7589], ["P", "1a", 0.459, 0.0287, 0.2426], ["P", "1a", 0.47, 0.9631, 0.756], ["P", "1a", 0.7516, 0.751, 0.2446], ["P", "1a", 0.7569, 0.5285, 0.7578], ["O", "1a", 0.1183, 0.2479, 0.2584], ["O", "1a", 0.1777, 0.2033, 0.5876], ["O", "1a", 0.2287, 0.4816, 0.0998], ["O", "1a", 0.2498, 0.4591, 0.801], ["O", "1a", 0.2691, 0.8431, 0.0825], ["O", "1a", 0.3047, 0.8154, 0.7982], ["O", "1a", 0.344, 0.2192, 0.9133], ["O", "1a", 0.3401, 0.9871, 0.5766], ["O", "1a", 0.3389, 0.1127, 0.2676], ["O", "1a", 0.3713, 0.6013, 0.4258], ["O", "1a", 0.5519, 0.3706, 0.5835], ["O", "1a", 0.5823, 0.778, 0.0962], ["O", "1a", 0.5805, 0.9952, 0.4104], ["O", "1a", 0.6031, 0.8906, 0.7449], ["O", "1a", 0.6206, 0.1775, 0.1976], ["O", "1a", 0.6375, 0.1599, 0.8998], ["O", "1a", 0.6905, 0.5438, 0.1949], ["O", "1a", 0.7117, 0.5196, 0.9066], ["O", "1a", 0.7801, 0.7968, 0.4215], ["O", "1a", 0.8188, 0.7309, 0.7359], ["O", "1a", 0.9461, 0.5089, 0.8034], ["O", "1a", 0.9612, 0.1075, 0.7337], ["O", "1a", 0.9733, 0.8948, 0.2584], ["O", "1a", 0.9817, 0.4653, 0.1969]], "relaxed_in": "r²SCAN+U (U = 1.4 eV on Ti)", "starting_structure": "a guess, made by putting other elements into another crystal's structure, and relaxing or resizing it with learned potentials", "slab": {"atoms": 70, "thickness_A": 13.7, "surface_cell": {"a": 8.3, "b": 8.95, "gamma": 62.5}}}, "ground_state": {"method": "r²SCAN+U", "program": "dft", "energy_above_hull_meV_per_atom": 7, "magnetic_order": "ferromagnetic", "kind_of_order_is_decided_in_this_method": false}, "notes_on_the_results": {"notes": ["Those differ slightly, which adds to the error of any difference between the runs, and can by itself fail a check.", "The slab, or the cell that it's set against, may not have kept the crystal's state of spins and orbitals. So its figures are unreliable, and none is given as a value.", "The cut breaks 6.1 Ti–O (1.92 to 2.09 Å), 3.0 La–O (2.44 to 3.26 Å) and 3.0 P–O (1.51 to 1.56 Å) bonds per nm², for the two new faces together.", "The remaining notes are on the crystal's structure and ground state.", "The magnetic order is undecided, since the lowest states are too close to rank with confidence. The spins lie 8.3 Å or more apart and hardly couple, so they would be paramagnetic at all but the lowest temperatures."], "on_the_method": {"known_error": "None applies, since it gives no value."}}, "run_times": {"this_property": ["The learned potential PET-OMat, first guess at the structure, which DFT may not use (35 atoms): 18 s on 4 vCPUs (AMD EPYC).", "The learned potential PET-OMat, screening and relaxations of candidate slabs, 5 runs: from 3.6 min (at most 96 atoms, 1 face) to 26 min (at most 200 atoms, 9 faces) on 16 vCPUs (AMD EPYC), summing to 50 min.", "r²SCAN+U single point, 14 runs: from 53 s (35 atoms, 80 k-points, spin-polarised) to 50 min (105 atoms, 49 k-points, spin-polarised, cell with vacuum) on 16 vCPUs, summing to 2.8 h.", "r²SCAN+U relaxation in a fixed cell, 2 runs (70 atoms, 9 k-points, spin-polarised, cell with vacuum, 8 steps): 21 to 34 min each on 16 vCPUs.", "r²SCAN+U relaxation in a fixed cell, 8 runs (spin-polarised): from 3.3 min (70 atoms, 9 k-points, cell with vacuum, 9 steps) to 7.0 min (70 atoms, 9 k-points, cell with vacuum, 8 steps) on 16 vCPUs, summing to 44 min.", "r²SCAN+U single point, with its SCF unconverged, 6 runs (105 atoms, spin-polarised, cell with vacuum): from 26 min (16 k-points) to 1.7 h (49 k-points) on 32 vCPUs, summing to 6.3 h.", "r²SCAN+U single point, out of memory, 3 runs (105 atoms, 49 k-points, spin-polarised, cell with vacuum): 14 to 29 s each on 32 vCPUs (Intel Xeon), summing to 65 s.", "r²SCAN+U single point, 4 runs (105 atoms, spin-polarised, cell with vacuum): from 72 min (16 k-points) to 2.5 h (49 k-points) on 32 vCPUs (Intel Xeon), summing to 7.4 h.", "r²SCAN+U single point with band energies, 2 runs (35 atoms, bands at 1 k-point, spin-polarised): 34 s (3×3×3 k-mesh) and 57 s (60 k-points) on 16 vCPUs (AMD EPYC).", "HSE06 single point with band energies (35 atoms, 3×3×3 k-mesh, bands at 6 k-points, spin-polarised): 2.1 min on 32 vCPUs (AMD EPYC).", "Together these used 525 vCPU-hours.", "These runs were for 5 cuts of its faces together."]}}